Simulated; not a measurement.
{"formula": "CeIrIn5", "space_group": "P4/mmm", "property": "a calculation that gave no result", "of": {"calculation": "magnetocrystalline anisotropy", "settings": {"functional": "r2SCAN", "self-consistent": false}}, "method": {"name": "magnetocrystalline anisotropy, for the crystal as relaxed in r²SCAN", "program": "dft"}, "notes": ["The remaining notes are on the crystal's structure and ground state.", "r²SCAN leaves the 4f electron of trivalent Ce at the Fermi level, which can make an insulator a metal. A partly filled 4f shell has several states in r²SCAN, and a calculation can end in one that is up to 0.1 eV per atom above the lowest.", "r²SCAN can give a metal moments that are too large, or that the real one lacks, and can choose the wrong order."], "structure": {"cell": {"a": 4.698, "c": 7.506}, "sites": [["Ce", "1a", 0, 0, 0], ["Ir", "1b", 0, 0, 0.5], ["In", "1c", 0.5, 0.5, 0], ["In", "4i", 0, 0.5, 0.3042]], "relaxed_in": "r²SCAN", "starting_structure": "a calculated one from the Materials Project"}, "ground_state": {"method": "r²SCAN", "program": "dft", "energy_above_hull_meV_per_atom": 0, "magnetic_order": "antiferromagnetic"}, "notes_on_the_results": {"notes": ["The anisotropy is not settled, since the spins' response to spin–orbit coupling could not be solved."]}, "run_times": {"this_calculation": ["r²SCAN single point with force-theorem magnetic anisotropy, stopped by an error (14 atoms, 147 k-points, spin-polarised): 34 s on 16 vCPUs (AMD EPYC)."]}}